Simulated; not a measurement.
{"material": "AlN with Zn on 16.7% of the cation sites and V on 8.33% of the cation sites, stress-free", "series": ["AlN with 8 X on cation sites and 4 V on cation sites, in a cell of 48 formula units, stress-free: the element X changes", "AlN with 8 Zn on cation sites and 4 X on cation sites, in a cell of 48 formula units, stress-free: the element X changes", "AlN with 2n Zn on cation sites and n V on cation sites, in a cell of 48 formula units, stress-free: the number n changes"], "method": "Plane-wave PAW DFT in our DFT code, with static nuclei, in a neutral periodic cell of 48 formula units, Al36Zn8V4N48. Structures were searched with the learned potential PET-MAD, which also proposed the steps, and relaxed on r²SCAN+rVV10's forces at the k-point (¼, ¼, ¼). Values in r²SCAN, PBEsol and LDA are each relaxed again in that functional, on its own lattice, and HSE06's are single points on the r²SCAN+rVV10 structures. Energies, gaps and charges are taken on four k-points that include Γ, after a search for lower electronic states, which also tries spin in the main method, and in the others if the gap is narrow. A gap is between the last filled and the first empty level there, a defect's included. The smooth cutoff is centred at 570 eV, or 510 eV in HSE06. The cell's size and c/a are free, and it keeps its hexagonal or cubic shape. The cations are in one fixed quasi-random arrangement. Coordinations are Hoppe's effective ones, with their weighted bond lengths. The layered structure is the wurtzite's own cell, relaxed with each column's mean buckling held at zero, so it needn't be a minimum. Rock salt and zinc blende have a quasi-random arrangement of their own. Two cells' levels are lined up by the mean electrostatic potential at their N atoms. There is no vibrational, surface or interface energy.", "known_errors": ["The checks against measurements give mean differences, for r²SCAN+rVV10 unless another method is named. Our marks were set beforehand. A value's is in brackets, and changes between compositions or stresses have to be within 50% of their size, with 80% going the right way.", "The lattice constant a, against AlScN and GaScN films: 0.8% off on 13 values (mark 1%); the changes are 31% off; 9 of 9 go the right way. This met our marks.", "The ratio c/a, against AlScN, AlBN, GaScN and ZnMgO films: 0.9% off on 20 values (mark 1.5%); the changes are 33% off; 12 of 12 go the right way. This met our marks.", "The HSE06 gap, against AlScN, AlBN, AlYN and ZnMgO films: 12% off on 13 values (mark 10%); the changes are 39% off; 7 of 8 go the right way. This missed our marks.", "The dopant's share past which rock salt is lower than wurtzite, against where it first appears in films: 33% off on 4 values (mark 25%). This missed our marks. It's 49% against 35 to 40% in AlScN, 37% against 58% in ZnMgO, and 19% against 30% in AlCrN.", "Other dopants weren't checked, nor the effects of vacancies or strain.", "VASP's r²SCAN+rVV10 differs by 1% on 7 energies (of 339 meV per formula unit on average).", "In undoped crystals, on 33 energies (of 350 meV per formula unit on average), the differences from the RPA are 3% for r²SCAN+rVV10, 5% for r²SCAN, 9% for PBEsol, 6% for LDA and 4% for HSE06.", "A doped cell's stress-free phases are searched twice, the second time harder. So a lower form may remain.", "Another quasi-random arrangement of the dopants changed 36 energies between phases by 5% on average, and 27 meV per formula unit at most."], "doubts": ["Some of these results are doubtful; see the notes after them."], "energy_over_the_wurtzite_phase_meV_per_formula_unit": {"layered hexagonal (held flat)": {"r²SCAN+rVV10": 222.4, "r²SCAN": 233.7, "PBEsol": 189.5, "LDA": 185.0, "HSE06": 234.3, "methods_agree_on_the_sign": "yes"}, "rock salt": {"r²SCAN+rVV10": 351.6, "r²SCAN": 395.6, "PBEsol": 271.9, "LDA": 260.3, "HSE06": 366.1, "methods_agree_on_the_sign": "yes"}, "zinc blende": {"r²SCAN+rVV10": 78.1, "r²SCAN": 78.4, "PBEsol": 70.3, "LDA": 71.2, "HSE06": 86.1, "methods_agree_on_the_sign": "yes"}}, "lowest_of_these": {"r²SCAN+rVV10": "wurtzite", "r²SCAN": "wurtzite", "PBEsol": "wurtzite", "LDA": "wurtzite", "HSE06": "wurtzite"}, "changes": {"from": "AlN, stress-free", "the layered hexagonal (held flat) phase's energy over the wurtzite phase's, in meV per formula unit": {"r²SCAN+rVV10": 5.0, "r²SCAN": 6.3, "PBEsol": 4.8, "LDA": 3.8, "HSE06": 18.4, "methods_agree_on_the_sign": "yes"}, "the rock salt phase's energy over the wurtzite phase's, in meV per formula unit": {"r²SCAN+rVV10": 50.7, "r²SCAN": 53.4, "PBEsol": 63.2, "LDA": 66.3, "HSE06": 75.7, "methods_agree_on_the_sign": "yes"}, "the zinc blende phase's energy over the wurtzite phase's, in meV per formula unit": {"r²SCAN+rVV10": 30.2, "r²SCAN": 30.1, "PBEsol": 25.8, "LDA": 26.1, "HSE06": 33.8, "methods_agree_on_the_sign": "yes"}, "the wurtzite phase's gap, in eV": {"r²SCAN+rVV10": -4.32, "r²SCAN": -4.32, "PBEsol": -3.67, "LDA": -4.02, "HSE06": -4.1, "methods_agree_on_the_sign": "yes"}, "the wurtzite phase's last filled and first empty levels, in eV": {"HSE06": [1.45, -2.65]}}, "phases": {"wurtzite": {"search": "PET-MAD relaxed 51 starts, of which 51 kept this phase, and r²SCAN+rVV10 refined 2.", "r²SCAN+rVV10": {"a_A": 3.134, "c_A": 5.023, "c_over_a": 1.603, "mean_u": 0.3801, "least_and_most_buckling_of_a_column_A": [0.47, 0.72], "volume_per_cation_site_A3": 21.36, "by_element": {"Al": {"coordination": 3.9, "bond_A": 1.887, "bader_charge_e": 2.5}, "Zn": {"coordination": 3.9, "bond_A": 2.011, "bader_charge_e": 1.11}, "V": {"coordination": 3.9, "bond_A": 1.818, "bader_charge_e": 2.0}, "N": {"coordination": 3.8, "bond_A": 1.894, "bader_charge_e": -2.23}}}, "r²SCAN": {"a_A": 3.138, "c_A": 5.032}, "PBEsol": {"a_A": 3.139, "c_A": 5.03}, "LDA": {"a_A": 3.113, "c_A": 4.988}, "gap_eV": {"r²SCAN+rVV10": 0.57, "r²SCAN": 0.58, "PBEsol": 0.44, "LDA": 0.4, "HSE06": 1.53}}, "layered hexagonal (held flat)": {"r²SCAN+rVV10": {"a_A": 3.311, "c_A": 4.225, "c_over_a": 1.276, "mean_u": 0.5, "least_and_most_buckling_of_a_column_A": [0.0, 0.0], "volume_per_cation_site_A3": 20.06, "by_element": {"Al": {"coordination": 4.5, "bond_A": 1.943, "bader_charge_e": 2.52}, "Zn": {"coordination": 4.6, "bond_A": 2.052, "bader_charge_e": 1.17}, "V": {"coordination": 4.2, "bond_A": 1.884, "bader_charge_e": 2.0}, "N": {"coordination": 4.4, "bond_A": 1.951, "bader_charge_e": -2.25}}}, "r²SCAN": {"a_A": 3.315, "c_A": 4.235}, "PBEsol": {"a_A": 3.318, "c_A": 4.231}, "LDA": {"a_A": 3.293, "c_A": 4.186}, "gap_eV": {"r²SCAN+rVV10": 0.0, "r²SCAN": 0.0, "PBEsol": 0.0, "LDA": 0.03, "HSE06": 0.49}, "last_filled_and_first_empty_levels'_shifts_from_the_wurtzite_phase_eV": {"HSE06": [0.59, -0.45]}}, "rock salt": {"search": "PET-MAD relaxed 51 starts, of which 51 kept this phase, and r²SCAN+rVV10 refined 2.", "r²SCAN+rVV10": {"a_A": 4.099, "volume_per_cation_site_A3": 17.22, "by_element": {"Al": {"coordination": 5.8, "bond_A": 2.026, "bader_charge_e": 2.54}, "V": {"coordination": 4.6, "bond_A": 1.923, "bader_charge_e": 2.02}, "Zn": {"coordination": 5.8, "bond_A": 2.129, "bader_charge_e": 1.21}, "N": {"coordination": 5.6, "bond_A": 2.031, "bader_charge_e": -2.27}}}, "r²SCAN": {"a_A": 4.105}, "PBEsol": {"a_A": 4.105}, "LDA": {"a_A": 4.069}, "gap_eV": {"r²SCAN+rVV10": 0.6, "r²SCAN": 0.65, "PBEsol": 0.46, "LDA": 0.37, "HSE06": 1.36}, "last_filled_and_first_empty_levels'_shifts_from_the_wurtzite_phase_eV": {"HSE06": [0.01, -0.16]}}, "zinc blende": {"search": "PET-MAD relaxed 51 starts, of which 51 kept this phase, and r²SCAN+rVV10 refined 2.", "r²SCAN+rVV10": {"a_A": 4.409, "volume_per_cation_site_A3": 21.42, "by_element": {"Al": {"coordination": 3.9, "bond_A": 1.886, "bader_charge_e": 2.49}, "V": {"coordination": 3.9, "bond_A": 1.819, "bader_charge_e": 1.98}, "Zn": {"coordination": 3.7, "bond_A": 2.005, "bader_charge_e": 1.08}, "N": {"coordination": 3.8, "bond_A": 1.892, "bader_charge_e": -2.21}}}, "r²SCAN": {"a_A": 4.416}, "PBEsol": {"a_A": 4.416}, "LDA": {"a_A": 4.378}, "gap_eV": {"r²SCAN+rVV10": 0.08, "r²SCAN": 0.1, "PBEsol": 0.06, "LDA": 0.04, "HSE06": 0.74}, "last_filled_and_first_empty_levels'_shifts_from_the_wurtzite_phase_eV": {"HSE06": [0.34, -0.45]}}}, "r²SCAN+rVV10_structure_of_the_wurtzite_phase": {"cell_A": [[9.401, 0.0, 0.0], [0.0, 10.855, 0.0], [0.0, 0.0, 10.047]], "fractional_positions": {"Al": "0.9989 0.0003 0.9988; 0.1631 0.2501 0.9981; 0.9987 0.1653 0.2475; 0.1599 0.4134 0.2513; 0.9993 0.0009 0.4996; 0.1639 0.2504 0.4951; 0.9961 0.1653 0.7517; 0.1610 0.4177 0.7539; 0.9976 0.4989 0.9997; 0.0006 0.6601 0.2532; 0.1675 0.9233 0.2545; 0.9977 0.4973 0.5024; 0.1614 0.7526 0.4966; 0.9960 0.6639 0.7512; 0.1636 0.9221 0.7553; 0.3337 0.1687 0.2537; 0.5002 0.4134 0.2536; 0.5004 0.2492 0.4935; 0.3313 0.4971 0.9976; 0.5041 0.7517 0.9905; 0.5001 0.9265 0.2559; 0.5012 0.7528 0.4961; 0.5031 0.9210 0.7525; 0.8307 0.2480 0.9991; 0.6672 0.1658 0.2515; 0.6685 0.9998 0.4986; 0.8336 0.2494 0.4997; 0.6703 0.1638 0.7502; 0.8331 0.4151 0.7495; 0.6689 0.5010 0.9943; 0.8358 0.7510 0.9927; 0.8328 0.9223 0.2524; 0.6694 0.4939 0.5038; 0.8380 0.7531 0.4997; 0.6712 0.6650 0.7507; 0.8341 0.9176 0.7518", "Zn": "0.1586 0.7545 0.9939; 0.3353 0.9967 0.0028; 0.5079 0.2494 0.0035; 0.3323 0.0024 0.4968; 0.5066 0.4152 0.7600; 0.3323 0.4915 0.4979; 0.6676 0.0010 0.0011; 0.8419 0.4099 0.2546", "V": "0.3326 0.1688 0.7457; 0.3311 0.6681 0.2499; 0.3330 0.6671 0.7501; 0.6678 0.6676 0.2475", "N": "0.0004 0.9972 0.1900; 0.1672 0.2496 0.1868; 0.9992 0.1655 0.4383; 0.1548 0.4136 0.4370; 0.9995 0.0012 0.6881; 0.1656 0.2521 0.6891; 0.0001 0.1681 0.9394; 0.1655 0.4169 0.9412; 0.0092 0.5046 0.1851; 0.1734 0.7466 0.2030; 0.9989 0.6644 0.4412; 0.1551 0.9120 0.4397; 0.0005 0.4997 0.6916; 0.1688 0.7497 0.6899; 0.9904 0.6591 0.9364; 0.1583 0.9229 0.9364; 0.3333 0.0021 0.2039; 0.5001 0.2506 0.2037; 0.3305 0.1786 0.4397; 0.5104 0.4155 0.4390; 0.3330 0.0044 0.7014; 0.4970 0.2406 0.6861; 0.3256 0.1762 0.9185; 0.4997 0.4282 0.9564; 0.3305 0.5062 0.1947; 0.4979 0.7490 0.1895; 0.3331 0.6761 0.4281; 0.5100 0.9109 0.4409; 0.3212 0.5140 0.6999; 0.4978 0.7455 0.6860; 0.3403 0.6619 0.9295; 0.5006 0.9068 0.9328; 0.6666 0.9987 0.2036; 0.8325 0.2400 0.1863; 0.6685 0.1658 0.4431; 0.8334 0.4161 0.4518; 0.6683 0.9976 0.6874; 0.8349 0.2497 0.6887; 0.6755 0.1703 0.9304; 0.8329 0.4163 0.9408; 0.6589 0.5158 0.1915; 0.8312 0.7465 0.1923; 0.6679 0.6650 0.4306; 0.8351 0.9154 0.4406; 0.6754 0.5056 0.6887; 0.8330 0.7504 0.6870; 0.6689 0.6676 0.9402; 0.8444 0.9104 0.9368"}}, "notes_on_the_results": {"doubts": ["The search for electronic states lowered the layered phase by 0.06 eV a cell in r²SCAN+rVV10 and 0.06 eV a cell in r²SCAN. The lower energy is used, but the atoms weren't relaxed again in that state.", "In r²SCAN+rVV10 the layered phase has almost no gap, for which these k-points are few.", "In r²SCAN+rVV10 the zinc blende phase has almost no gap, for which these k-points are few."]}, "run_times": ["one phase's search with PET-MAD, and its r²SCAN+rVV10 relaxations in our DFT code, 6 runs (96 atoms): 76 to 312 s each on 8 vCPUs (AMD EPYC, Intel Xeon).", "one route's r²SCAN+rVV10 relaxations and elastic bands in our DFT code, with starts and steps from PET-MAD (96 atoms): 743 s on 8 vCPUs (Intel Xeon).", "r²SCAN+rVV10 single points in our DFT code, with a search for lower electronic states and Bader charges (96 atoms): 1,823 s on 8 vCPUs (Intel Xeon).", "the phases, bands and saddle relaxed again in r²SCAN, in our DFT code, with steps from PET-MAD (96 atoms): 1,353 s on 8 vCPUs (Intel Xeon).", "r²SCAN single points in our DFT code, with a search for lower electronic states (96 atoms): 2,439 s on 8 vCPUs (Intel Xeon).", "the phases, bands and saddle relaxed again in PBEsol, in our DFT code, with steps from PET-MAD (96 atoms): 597 s on 8 vCPUs (Intel Xeon).", "PBEsol single points in our DFT code, with a search for lower electronic states (96 atoms): 739 s on 8 vCPUs (Intel Xeon).", "the phases, bands and saddle relaxed again in LDA, in our DFT code, with steps from PET-MAD (96 atoms): 403 s on 8 vCPUs (Intel Xeon).", "LDA single points in our DFT code, with a search for lower electronic states (96 atoms): 524 s on 8 vCPUs (AMD EPYC).", "HSE06 single points in our DFT code, with a search for lower electronic states (96 atoms): 4,540 s on 16 vCPUs (AMD EPYC)."]}